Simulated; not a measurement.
{"material": "amorphous Ga₀.₆Sc₀.₄O₁.₅ on GaN", "family": "amorphous insulators on GaN and silicon carbide", "design": {"channel": "GaN", "host": "Ga", "guest": "Sc", "share": 0.4, "nitrogen": 0}, "what": "one cell of amorphous Ga₀.₆Sc₀.₄O₁.₅", "formula": "Ga29Sc19O72", "method": "Quenched from the melt with the learned potential PET-MAD, which also gave the vibrations, and relaxed with its cell in r²SCAN (our DFT code). The gap with vibrations is from one snapshot, so its difference from the gap at rest is noisy. A gap is at Γ. It passes over one filled level for every 20 anions, and up to as many empty ones that are spread over fewer than ten atoms. The optical permittivity is from r²SCAN in VASP.", "check_against_measurements": {"summary": "Barriers for holes were compared with 18 photoemission values from three groups, mostly of simple oxides on GaN. A change of insulator within one group's values was 0.63 eV off, against 1.03 eV for predicting no change, but among the metal oxides alone it was hardly better than predicting no change. Barriers for electrons failed the same check (1.6 eV off, no better than no change), and oxynitrides, the interface's own dipole and the other properties are unchecked.", "properties": {"barrier for holes": {"bar": "missed, with an error in a change of 0.63 eV, where 0.5 was allowed and predicting no change gives 1.03", "least_change_taken_as_resolved": "0.65 eV"}}, "failed": {"barrier for electrons": "an error in a change of 1.63 eV, against a bar of 0.50 and 1.60 for predicting no change"}}, "known_limit": "Against 12 measured cases on GaN and SiC, ten of this method's conduction edges were within about 0.8 eV, as often high as low. MgO's was about 3 eV too low, and that of an oxide of Al and Ti 1.5 eV too high. So a change in the barrier for electrons between insulators was no better than predicting none.", "caveats": ["By our own rule, a cell is partly crystallised if its cations' strongest Bragg peak is over half a perfect crystal's. Glassy ones have 0.15 to 0.4 of it, and some lie between.", "The hybrid's gaps of these glasses can miss those of real films by about 2 eV either way. Silica's is 9.9 eV against a measured 8.9 (Afanas'ev and Stesmans, 2000), and MgO's barriers on GaN are 2.3 eV for holes and 0.1 for electrons, against a measured 1.2 and 2.8 (Supardan and colleagues, 2019)."], "quench_ps": 15.0, "partly_crystallised": false, "density_g_cm3": 4.451, "optical_permittivity_zz": 3.662, "gap_ev": {"r2scan": 3.576, "hse06": 4.66, "dielectric_dependent_pbe0": 5.622, "dielectric_dependent_pbe0_with_vibrations": 5.396}, "cations": {"Ga": {"anions_around": 4.241, "median_bond_angstrom": 1.859}, "Sc": {"anions_around": 6.105, "median_bond_angstrom": 2.109}}, "largest_force_left_ev_angstrom": 0.039, "structure_from_learned_potential": {"lattice_angstrom": [[11.465, 0.0, 0.0], [0.0, 11.465, 0.0], [0.0, 0.0, 11.465]], "sites_fractional": [["O", 0.5949, 0.7955, 0.2542], ["Ga", 0.6474, 0.5489, 0.0792], ["Sc", 0.4239, 0.5964, 0.4568], ["Ga", 0.9558, 0.2246, 0.0244], ["Sc", 0.5741, 0.0047, 0.5857], ["O", 0.617, 0.1306, 0.1055], ["O", 0.442, 0.5004, 0.8272], ["O", 0.9738, 0.5039, 0.6856], ["O", 0.467, 0.2845, 0.2924], ["Ga", 0.8864, 0.4524, 0.1448], ["O", 0.3428, 0.2053, 0.616], ["Ga", 0.6643, 0.6771, 0.3451], ["O", 0.6672, 0.8757, 0.6565], ["O", 0.802, 0.1803, 0.3157], ["Sc", 0.6225, 0.4541, 0.773], ["Ga", 0.3591, 0.3111, 0.1789], ["O", 0.847, 0.0913, 0.6788], ["Ga", 0.314, 0.7145, 0.692], ["O", 0.1939, 0.6611, 0.0616], ["Sc", 0.8212, 0.9133, 0.7233], ["O", 0.3576, 0.7473, 0.8508], ["O", 0.0652, 0.6128, 0.4462], ["O", 0.4424, 0.9958, 0.7244], ["O", 0.329, 0.1626, 0.125], ["O", 0.9559, 0.8146, 0.066], ["O", 0.02, 0.5534, 0.1715], ["Sc", 0.6595, 0.0817, 0.3029], ["O", 0.2106, 0.3516, 0.2283], ["Sc", 0.215, 0.5195, 0.1786], ["O", 0.786, 0.5823, 0.1565], ["O", 0.7628, 0.9727, 0.1748], ["O", 0.6301, 0.4003, 0.1553], ["Ga", 0.9241, 0.3545, 0.6875], ["O", 0.2473, 0.8644, 0.6905], ["O", 0.0109, 0.9569, 0.7903], ["O", 0.6084, 0.1341, 0.6973], ["O", 0.7737, 0.3402, 0.7451], ["O", 0.3699, 0.8215, 0.2], ["Ga", 0.0308, 0.6668, 0.0493], ["Sc", 0.4557, 0.8513, 0.3633], ["O", 0.9748, 0.5827, 0.9307], ["O", 0.5144, 0.3377, 0.6898], ["Sc", 0.155, 0.1875, 0.2441], ["Ga", 0.4162, 0.1246, 0.3862], ["Ga", 0.4698, 0.643, 0.8911], ["Sc", 0.9162, 0.0773, 0.2207], ["Ga", 0.9075, 0.2864, 0.3807], ["Ga", 0.1023, 0.5425, 0.59], ["Sc", 0.6579, 0.2962, 0.0127], ["O", 0.138, 0.8582, 0.4644], ["O", 0.6864, 0.9666, 0.4321], ["O", 0.3545, 0.434, 0.0747], ["O", 0.0895, 0.1593, 0.963], ["Ga", 0.7424, 0.1834, 0.7598], ["O", 0.7427, 0.9334, 0.8916], ["O", 0.3389, 0.751, 0.446], ["Ga", 0.9606, 0.6353, 0.7854], ["Ga", 0.0839, 0.9187, 0.328], ["O", 0.5544, 0.1598, 0.4642], ["O", 0.0733, 0.6962, 0.688], ["O", 0.1238, 0.0829, 0.5977], ["O", 0.9019, 0.863, 0.5728], ["Ga", 0.7568, 0.4643, 0.517], ["Ga", 0.2316, 0.8055, 0.1239], ["O", 0.2026, 0.9033, 0.9966], ["Ga", 0.1758, 0.215, 0.8424], ["Ga", 0.7365, 0.0391, 0.0146], ["O", 0.4178, 0.4231, 0.5013], ["O", 0.877, 0.3534, 0.5301], ["O", 0.4172, 0.981, 0.488], ["O", 0.8399, 0.742, 0.7869], ["Sc", 0.5184, 0.8015, 0.1051], ["O", 0.0966, 0.0219, 0.2058], ["Sc", 0.6181, 0.7081, 0.6368], ["O", 0.4989, 0.2647, 0.924], ["Ga", 0.4604, 0.0726, 0.11], ["Ga", 0.8253, 0.887, 0.4343], ["O", 0.7822, 0.5953, 0.4306], ["Sc", 0.326, 0.4012, 0.6507], ["Sc", 0.3383, 0.9274, 0.868], ["O", 0.9033, 0.0668, 0.0372], ["O", 0.0485, 0.2143, 0.3973], ["Ga", 0.5277, 0.3054, 0.5317], ["O", 0.6514, 0.3688, 0.443], ["Ga", 0.1665, 0.2247, 0.51], ["Ga", 0.8128, 0.816, 0.1542], ["O", 0.455, 0.6619, 0.6375], ["Ga", 0.3919, 0.3862, 0.9287], ["O", 0.0274, 0.2477, 0.7571], ["Ga", 0.0044, 0.0963, 0.7031], ["O", 0.9961, 0.2332, 0.1797], ["O", 0.6098, 0.6861, 0.8233], ["O", 0.9352, 0.9688, 0.3554], ["O", 0.5702, 0.7352, 0.4656], ["Ga", 0.5757, 0.4049, 0.3038], ["O", 0.8916, 0.4262, 0.3057], ["O", 0.7427, 0.1729, 0.9178], ["Sc", 0.075, 0.8538, 0.6269], ["O", 0.699, 0.7639, 0.0517], ["O", 0.2759, 0.3362, 0.8253], ["O", 0.5463, 0.5605, 0.3226], ["O", 0.1269, 0.7804, 0.2525], ["Sc", 0.9282, 0.6009, 0.3337], ["O", 0.1623, 0.373, 0.5752], ["O", 0.6596, 0.4639, 0.9414], ["Ga", 0.7254, 0.7706, 0.8964], ["O", 0.6882, 0.5414, 0.6392], ["O", 0.483, 0.0271, 0.2703], ["Ga", 0.195, 0.7074, 0.3873], ["O", 0.2771, 0.5782, 0.3224], ["O", 0.8268, 0.7652, 0.3106], ["O", 0.8529, 0.3457, 0.0317], ["Sc", 0.044, 0.969, 0.9731], ["O", 0.2726, 0.09, 0.8144], ["Sc", 0.4486, 0.1771, 0.7661], ["Sc", 0.3003, 0.0222, 0.6192], ["O", 0.2557, 0.5717, 0.6322], ["O", 0.5089, 0.6348, 0.0483], ["O", 0.4612, 0.9488, 0.005], ["O", 0.2614, 0.1548, 0.3921]]}, "structure_after_r2scan": {"lattice_angstrom": [[11.438, 0.182, -0.101], [0.182, 11.568, -0.267], [-0.101, -0.267, 11.367]], "sites_fractional": [["O", 0.6032, 0.7865, 0.2525], ["Ga", 0.6267, 0.5363, 0.0821], ["Sc", 0.4254, 0.5946, 0.4594], ["Ga", 0.9446, 0.2251, 0.0326], ["Sc", 0.5732, 0.0027, 0.5849], ["O", 0.6195, 0.1314, 0.0925], ["O", 0.4359, 0.4998, 0.8223], ["O", 0.9729, 0.5047, 0.6841], ["O", 0.4575, 0.2796, 0.2902], ["Ga", 0.8741, 0.4626, 0.1559], ["O", 0.3274, 0.2045, 0.6137], ["Ga", 0.663, 0.6579, 0.3311], ["O", 0.6654, 0.8729, 0.6545], ["O", 0.8035, 0.182, 0.3214], ["Sc", 0.6226, 0.4514, 0.7661], ["Ga", 0.3524, 0.3077, 0.1696], ["O", 0.8461, 0.0859, 0.6745], ["Ga", 0.3204, 0.7148, 0.6937], ["O", 0.1877, 0.6595, 0.0651], ["Sc", 0.8185, 0.9132, 0.7229], ["O", 0.3625, 0.7509, 0.8521], ["O", 0.0708, 0.6294, 0.458], ["O", 0.4325, 0.9961, 0.7079], ["O", 0.3296, 0.1587, 0.1164], ["O", 0.9575, 0.8224, 0.0676], ["O", 0.0043, 0.5665, 0.1761], ["Sc", 0.6654, 0.0805, 0.3117], ["O", 0.2016, 0.3512, 0.2144], ["Sc", 0.2112, 0.5196, 0.177], ["O", 0.7511, 0.5763, 0.1808], ["O", 0.7644, 0.9758, 0.1816], ["O", 0.6117, 0.39, 0.1489], ["Ga", 0.9234, 0.3567, 0.6853], ["O", 0.2481, 0.863, 0.6946], ["O", 0.0132, 0.9592, 0.7883], ["O", 0.6061, 0.1257, 0.7075], ["O", 0.7732, 0.3378, 0.7424], ["O", 0.375, 0.8196, 0.1962], ["Ga", 0.0251, 0.672, 0.0539], ["Sc", 0.4625, 0.8405, 0.3601], ["O", 0.9613, 0.5883, 0.9345], ["O", 0.5142, 0.3318, 0.6864], ["Sc", 0.1542, 0.1899, 0.2479], ["Ga", 0.4194, 0.122, 0.3758], ["Ga", 0.4741, 0.6428, 0.8845], ["Sc", 0.9181, 0.074, 0.2282], ["Ga", 0.9158, 0.289, 0.3736], ["Ga", 0.1059, 0.5441, 0.5952], ["Sc", 0.6537, 0.2916, 0.0051], ["O", 0.1521, 0.8739, 0.4779], ["O", 0.692, 0.9658, 0.4349], ["O", 0.3541, 0.4349, 0.0762], ["O", 0.0802, 0.165, 0.9643], ["Ga", 0.7428, 0.184, 0.756], ["O", 0.7432, 0.9312, 0.8916], ["O", 0.3448, 0.7523, 0.4481], ["Ga", 0.9586, 0.635, 0.7875], ["Ga", 0.0928, 0.9292, 0.3393], ["O", 0.554, 0.1591, 0.4644], ["O", 0.0769, 0.6938, 0.703], ["O", 0.1255, 0.0841, 0.5986], ["O", 0.905, 0.8545, 0.5736], ["Ga", 0.76, 0.4645, 0.5061], ["Ga", 0.2329, 0.805, 0.1239], ["O", 0.203, 0.9004, 0.9967], ["Ga", 0.1721, 0.2203, 0.8497], ["Ga", 0.7399, 0.0417, 0.0124], ["O", 0.4184, 0.4234, 0.5023], ["O", 0.8767, 0.3517, 0.5272], ["O", 0.4224, 0.9793, 0.4724], ["O", 0.837, 0.7423, 0.7787], ["Sc", 0.5247, 0.8048, 0.1012], ["O", 0.0991, 0.0232, 0.2121], ["Sc", 0.6267, 0.7042, 0.6311], ["O", 0.4947, 0.2642, 0.9184], ["Ga", 0.4665, 0.0735, 0.1024], ["Ga", 0.8334, 0.8869, 0.4333], ["O", 0.7825, 0.602, 0.4356], ["Sc", 0.3286, 0.4076, 0.6542], ["Sc", 0.3354, 0.9322, 0.8658], ["O", 0.9033, 0.0659, 0.0442], ["O", 0.0592, 0.2221, 0.4038], ["Ga", 0.5328, 0.3087, 0.5262], ["O", 0.651, 0.3679, 0.4348], ["Ga", 0.1784, 0.2249, 0.5218], ["Ga", 0.8162, 0.8216, 0.1577], ["O", 0.4624, 0.661, 0.6376], ["Ga", 0.3911, 0.3905, 0.9256], ["O", 0.0271, 0.249, 0.7534], ["Ga", 0.0038, 0.096, 0.6994], ["O", 0.9874, 0.2308, 0.1918], ["O", 0.6149, 0.6801, 0.8215], ["O", 0.9417, 0.9761, 0.3685], ["O", 0.5724, 0.7254, 0.4603], ["Ga", 0.5642, 0.3967, 0.2997], ["O", 0.8975, 0.4339, 0.3138], ["O", 0.7594, 0.174, 0.9158], ["Sc", 0.0735, 0.846, 0.6359], ["O", 0.7064, 0.7653, 0.0511], ["O", 0.2704, 0.3391, 0.8261], ["O", 0.5371, 0.5525, 0.3184], ["O", 0.1364, 0.79, 0.2596], ["Sc", 0.9336, 0.6104, 0.3474], ["O", 0.1651, 0.3821, 0.5785], ["O", 0.6501, 0.4579, 0.9391], ["Ga", 0.7281, 0.7696, 0.8952], ["O", 0.687, 0.5334, 0.634], ["O", 0.4953, 0.0267, 0.2591], ["Ga", 0.1993, 0.7133, 0.3917], ["O", 0.2734, 0.5772, 0.324], ["O", 0.8466, 0.7676, 0.3086], ["O", 0.8461, 0.352, 0.0423], ["Sc", 0.0462, 0.973, 0.9747], ["O", 0.2761, 0.097, 0.8313], ["Sc", 0.4357, 0.1736, 0.7595], ["Sc", 0.2927, 0.9997, 0.5941], ["O", 0.262, 0.5768, 0.6292], ["O", 0.505, 0.6384, 0.045], ["O", 0.4645, 0.945, 0.9993], ["O", 0.2641, 0.148, 0.389]]}, "run_times": ["r²SCAN and HSE06 on the channel's crystal in our DFT code (4 atoms): 11 s on 16 vCPUs (Intel Xeon).", "melt, quench and vibrations of the glass with PET-MAD, 6 runs (120 atoms): 2,672 to 3,173 s each on 4 vCPUs (AMD EPYC).", "r²SCAN relaxation of the glass in our DFT code, 6 runs (120 atoms): 121 to 399 s each on 16 vCPUs (AMD EPYC, Intel Xeon).", "levels of the glass in our DFT code, once with HSE06 and twice with dielectric-dependent PBE0, 6 runs (120 atoms): 369 to 924 s each on 16 vCPUs (AMD EPYC, Intel Xeon).", "melt and quench of the insulator on the channel with PET-MAD, 10 runs (302 atoms): 1,100 to 2,052 s each on 16 vCPUs (AMD EPYC, Intel Xeon).", "r²SCAN relaxation of the stack in our DFT code, 10 runs (392 atoms): 289 to 1,591 s each on 16 vCPUs (AMD EPYC, Intel Xeon)."]}